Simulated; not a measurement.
{"compound": "Mn(C6H5O)(CO)3", "formula": "C9H5MnO4", "g_per_mol": 232.1, "ligands_with_charges_guessed_from_their_bond_lengths": {"C6H5O": "[O-]C=C1C=CC=C1, bound by 5 C", "CO": "[C-]#[O+], bound by 1 C"}, "crystal": "The start is a measured structure (at 100 K, Romanov et al., 2012, doi:10.1107/S0108270112005562; COD 2018422). As it's used here, it's in P2_1/c and is made of molecules, with 4 C9H5MnO4 in a primitive cell.", "method": "Plane-wave PAW DFT in VASP 6.6.1, at 520 eV, without spin–orbit coupling. rev-vdW-DF2 relaxed the crystal, with its cell and in its starting symmetry unless a mode at Γ proved clearly unstable, and the free molecule. r²SCAN-D4, r²SCAN+rVV10 and, in all but the dearest crystals, PBE0-D4 are single points on those structures. The compound is taken to stay this crystal and to evaporate whole: melting, other crystal forms, the loss of a ligand and decomposition weren't calculated, so a value doesn't show that it can be sublimed. Each molecule is in a cube that keeps it over 9 Å from its images, with a dipole correction. The crystal's k-mesh is 2×2×2 for its energies, in a primitive cell of 7.9×9.6×11.4 Å. PBE0's exact exchange is cut off at 7 Å in both phases. No larger or smaller molecule was tried in the vapour. Every method shares rev-vdW-DF2's harmonic vibrations. The crystal has no thermal expansion or disorder, which overstates the entropy of sublimation and the pressure. The gas is ideal, with one conformer and any mirror image. Above its melting point the real pressure is the liquid's, which is lower. The vibrations come from finite differences, of 0.007 Å in the gas and 0.007 Å in the crystal, in a cell of 152 atoms at one k-point, with Phonopy and no dipole–dipole correction. Imaginary modes count as real, and none as under 8 cm⁻¹. By our own approximation, each group that can turn has a weak further spring, so that its entropy tends to a free rotor's and doesn't grow without limit.", "known_errors": ["In a check against measurements, rev-vdW-DF2 met our marks for enthalpies and temperatures, but missed our mark for changes between like compounds. They're mostly halides, carbonyls, cyclopentadienyls and β-diketonates, with no amide or alkoxide. Some vibrations, single points and gases' shapes were redone after its first scores.", "On 69 measured crystals the enthalpy's mean error was 13% in rev-vdW-DF2, 13% in r²SCAN-D4, 19% in r²SCAN+rVV10 and 11% in PBE0-D4, with biases of +8%, +3%, +17% and +3%. Part of that is the measurements', as two of one compound differ by 13% on average, in the 39 that have several. In rev-vdW-DF2 the change between 92 like pairs was off by 14 kJ/mol (81% of its mean size), with the right sign in 40 of the 53 changes of 10 kJ/mol or more.", "On 29, the kelvins at which a measured pressure is reached were off by 8%, 12%, 8% and 12%, in that order of methods, and the pressures by a mean 1.0, 1.6, 1.0 and 1.7 powers of ten. For the 16 metal-organics, hypothetical packings included, log10 of the calculated pressure over the measured one averaged +1.2, +1.9, +0.1 and +2.4, and 9 M(acac)3's entropies of sublimation were 12 to 20% too high, which r²SCAN+rVV10's high enthalpies offset.", "Hypothetical packings were off by 24% in 25 enthalpies and 15% in 6 temperatures, in rev-vdW-DF2. The worst temperature, ZrBr4's, was off by -44%.", "A second DFT program, our DFT code, repeated 44 early crystals' static energies on the same structures. It differed by a mean 1.5% in r²SCAN+rVV10, but was always lower in rev-vdW-DF2: by 4 to 7% for compounds with carbon, and by up to 18% for halides.", "In small crystals, 680 eV (six tested) or finer grids (five) moved the static energies by 0.6% at most. Another 3 Å on the least vacuum and the mesh's least repeat (eleven) moved them by up to 0.3%, or 2% in SbI3. A larger cell for the vibrations moved six crystals' entropies by up to 1.6%, and their lowest optical modes by up to 7%, but in 39 whose first cell had forces of over 0.04 eV/Å it moved the entropy by up to 6%, and in 17 of those a low mode by 10 to 58%. ", "For a random 30 early molecules of over 35 atoms, a longer search of the gas's shapes, from another seed, gained at most 0.6 kJ/mol (0.3% of the static energy). "], "spin": {"net_unpaired_electrons": "0", "about": "No other spin of the crystal's own molecule was calculated."}, "sublimation": [{"change": "Mn(C6H5O)(CO)3, crystal → Mn(C6H5O)(CO)3, gas", "static_energy_kJ_per_mol": {"rev-vdW-DF2": 100.7, "r²SCAN-D4": 97.5, "r²SCAN+rVV10": 110.3, "PBE0-D4": 92.0, "range": "18.3 kJ/mol, 18% of their mean size"}, "enthalpy_at_298_K_kJ_per_mol": {"rev-vdW-DF2": 94.7, "r²SCAN-D4": 91.5, "r²SCAN+rVV10": 104.3, "PBE0-D4": 86.0, "range": "18.3 kJ/mol, 19% of their mean size"}, "entropy_at_298_K_and_1_bar_J_per_mol_K": 218, "zero_point_change_kJ_per_mol": -4.4}], "vapour_pressure_over_the_crystal": {"°C": [25, 75, 125], "log10_Pa": {"r²SCAN-D4": [0.3, 2.6, 4.3], "r²SCAN+rVV10": [-1.9, 0.7, 2.7], "PBE0-D4": [1.3, 3.5, 5.1]}, "K_at_which_it_is_133_Pa_(1_Torr)": {"rev-vdW-DF2": 347, "r²SCAN-D4": 336, "r²SCAN+rVV10": 383, "PBE0-D4": 315, "range": "68 K, 20% of their mean size"}}, "parts_of_the_first_static_energy_kJ_per_mol": {"parting_the_rigid_molecules_in_rev-vdW-DF2": 102.3, "their_relaxing_in_the_gas_in_rev-vdW-DF2": -1.6, "the_D4_term_of_r²SCAN-D4": 46.9, "the_D4_term_of_PBE0-D4": 81.9}, "in_rev-vdW-DF2": {"mean_bonds_Å": {"measured": {"Mn–C": 2.016}, "relaxed_crystal": {"Mn–C": 2.008}, "gas": {"Mn–C": 2.008}}, "crystal": {"density_g_per_cm3": 1.786, "short_contacts_between_molecules_Å": {"O···H": 2.35, "O···C": 3.08, "C···H": 2.92, "Mn···O": 4.07}, "lowest_optical_modes_at_Γ_cm-1": "33 42 49 49 50 50 50 52 54 60 60 65", "space_group": "P2_1/c", "hall_symbol": "-P 2ybc", "cell_Å_and_degrees": [7.891, 11.413, 12.38, 90.0, 129.273, 90.0], "fractional_sites": "Mn 0.2632 0.2828 0.3799; O 0.9603 0.1218 0.1468; O 0.1388 0.4755 0.1837; O 0.6438 0.2081 0.4042; O 0.6232 0.0511 0.6754; C 0.0830 0.1849 0.2390; C 0.1886 0.3988 0.2617; C 0.4912 0.2390 0.3917; C 0.4279 0.0778 0.5922; C 0.1085 0.3563 0.4592; C 0.3283 0.4003 0.5395; C 0.1204 0.2326 0.4724; C 0.4749 0.3042 0.6019; C 0.3474 0.1986 0.5611; H 0.2984 0.0093 0.5348; H 0.9589 0.4079 0.3957; H 0.3730 0.4921 0.5489; H 0.9830 0.1726 0.4251; H 0.6524 0.3080 0.6682"}, "gas": {"Mn(C6H5O)(CO)3": {"search": "The learned potential OrbMol-v2 relaxed 32 shaken starts, with any groups turned, and no other isomer tried. DFT relaxed the shape that it has in the crystal's start, and the potential's lowest. They ended within 0.3 kJ/mol. One ring was then turned halfway to its next atom and it was relaxed again, which gained under 0.3 kJ/mol, if anything.", "ligand_atoms_at_bonding_distance": "Mn has 8 C", "dipole_D": 4.67, "symmetry_within_0.3_Å": {"symmetry_number": 1, "is_chiral": true}, "lowest_modes_cm-1": "27 65 85 86 100 120 137 190 210 348 350 403", "structure_Å": "Mn 0.284 -0.193 0.251; O 2.676 1.072 -0.922; O 1.911 -2.112 1.786; O -0.025 -2.056 -2.017; O -2.413 1.209 -2.231; C 1.736 0.557 -0.464; C 1.277 -1.357 1.164; C 0.110 -1.325 -1.122; C -1.594 1.690 -1.459; C -0.409 0.871 1.989; C -1.289 -0.234 1.725; C -0.426 1.722 0.854; C -1.847 -0.060 0.436; C -1.323 1.159 -0.119; H -0.991 2.591 -1.740; H 0.170 1.023 2.896; H -1.481 -1.066 2.398; H 0.139 2.644 0.734; H -2.545 -0.721 -0.072"}}}, "run_times": ["r²SCAN single point on a molecule, to choose its spin, in VASP (19 atoms): 121 s on 16 vCPUs (AMD EPYC).", "rev-vdW-DF2 relaxation of a crystal and its cell in VASP (76 atoms): 1,063 s on 16 vCPUs (AMD EPYC).", "rev-vdW-DF2 force constants of a crystal by finite differences in VASP, 2 runs (152 atoms): 5,928 to 5,931 s each on 16 vCPUs (Intel Xeon).", "phonons and free energies from the force constants, in Phonopy (76 atoms): 4 s on 4 vCPUs (AMD EPYC).", "single points on a crystal, up to r²SCAN+rVV10, in VASP (76 atoms): 277 s on 16 vCPUs (AMD EPYC).", "single points on a crystal, up to PBE0, in VASP (76 atoms): 5,950 s on 16 vCPUs (AMD EPYC).", "rev-vdW-DF2 single point on a molecule in its crystal's shape, in VASP (19 atoms): 111 s on 16 vCPUs (AMD EPYC).", "a search of a molecule's shapes, with the learned potential OrbMol-v2 (19 atoms): 81 s on 8 vCPUs (AMD EPYC).", "rev-vdW-DF2 relaxation of a molecule in VASP, 3 runs (19 atoms): 1,190 to 1,438 s each on 16 vCPUs (AMD EPYC).", "rev-vdW-DF2 force constants of a molecule by finite differences in VASP, 2 runs (19 atoms): 1,846 to 1,956 s each on 16 vCPUs (AMD EPYC, Intel Xeon).", "single points on a molecule, up to r²SCAN+rVV10, in VASP (19 atoms): 220 s on 16 vCPUs (AMD EPYC).", "single points on a molecule, up to PBE0, in VASP (19 atoms): 128 s on 16 vCPUs (AMD EPYC)."]}